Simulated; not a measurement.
{"formula": "Zr2V3Ru", "space_group": "R-3m", "property": "magnetic ground state among collinear orders", "method": {"name": "r²SCAN", "program": "dft", "known_error": "On metals of V to Ni other than oxides and halides in our tests, it told rightly whether a magnet has a net moment or is an antiferromagnet in 82 of 96, made strong magnets' net moments 14% too large on average, and gave moments to 13 of 22 that have no magnetic order. Its competing phases and elements may have used any of our builds. Put on one zero, their energies agreed within 0.13 meV per atom in nine of ten, but about one magnetic run in fifty ended in another state."}, "notes": ["The moments are spins alone, and a site's is that within a sphere whose radius is about 0.4 of its atom's shortest bond.", "Moments that are too large can reverse the polarisation's sign, as they do in iron.", "In our tests r²SCAN made most magnetic metals' net moments too large, a few by over half. A weak moment can be several times too large, and even a large one may not be real."], "caution": "Some of these results are doubtful; see the notes after them.", "values": {"magnetic_order": "ferrimagnetic", "kind_of_order_is_decided_in_this_method": false, "net_moment_μB_per_formula_unit": 0.09, "magnetisation_T": 0.01, "site_moments_μB": {"V": [0.32, -0.58]}, "spin_polarisation_at_fermi_level_percent": -9, "list_of_orders": [{"order": "the ground state's order (spins opposed in 2/3 of the V–V pairs at 2.62 Å)", "energy_meV_per_magnetic_atom": -3.3}, {"order": "no moments", "energy_meV_per_magnetic_atom": 0}]}, "structure": {"cell": {"a": 5.255, "c": 12.409}, "sites": [["Zr", "6c", 0, 0, 0.3746], ["V", "9d", 0.5, 0, 0.5], ["Ru", "3a", 0, 0, 0]], "relaxed_in": "r²SCAN", "starting_structure": "a calculated one from the Alexandria database"}, "ground_state": {"method": "r²SCAN", "program": "dft", "energy_above_hull_meV_per_atom": 0}, "notes_on_the_results": {"notes": ["By their coarse meshes of k-points, the list's energies can be several meV off.", "The polarisation is averaged over about 0.1 eV, and is negative since it favours the minority spin.", "The magnetic order is undecided, since the lowest states are too close to rank with confidence. The values are for one of them. Spins are opposed in 2/3 of the V–V pairs at 2.63 Å. DFT often gives a metal weak moments that the real one lacks, so this one's may not be real.", "This is the lowest state found from eight collinear starts. The list's distances and energies, per V, are from rougher runs with fewer k-points, on the structure relaxed from parallel spins. With the two compared states relaxed and with the full k-points, this state lies 2.9 meV per V below the state without moments."]}}